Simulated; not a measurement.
{"formula": "FeTa2S6", "space_group": "Cm", "property": "one free layer's structure and bands, and the energy to peel it off the crystal", "method": {"name": "r²SCAN+rVV10, with HSE06 for the gap that is marked so", "program": "dft", "known_error": "In our tests its exfoliation energies lay within the wide scatter of measurements for three crystals and 35% under the one measurement for a fourth, the gaps of 11 monolayers were on average a fifth narrower than tunnelling spectra give on a substrate (which itself narrows them), and the ionisation energies of three dichalcogenides were within 0.15 eV of the usual values on a substrate, so that with the narrow gaps their affinities came out 0.4 to 0.6 eV too large, while wide-gap BN's ionisation energy was 1.5 eV too small. Those tests were all without HSE06."}, "notes": ["The layer's other figures leave out spin–orbit coupling.", "The shortest contact between the crystal's layers is S–S.", "The layer was relaxed with about 14 Å of vacuum between its images, keeping its symmetry, and wasn't tested for distortions or unstable vibrations. Its cell is converged to about 0.3% by its stress, with any steps made between relaxations in fixed cells.", "The space group and the ground state are the bulk crystal's, as are the sizes of the errors in the later notes, though their warnings about the method hold for the layer too.", "The remaining notes are on the crystal's structure and ground state.", "The gap in r²SCAN+rVV10 is typically 20 to 30% too narrow, by our tests."], "caution": "Some of these results are doubtful; see the notes after them.", "structure": {"free_layer": {"layer_group_in_its_standard_setting": "p-62m", "cell": {"a": 5.589, "b": 5.589, "gamma": 120.0}, "columns": ["element", "x", "y", "height_Å"], "atoms": [["Fe", 0.0, 0.0, 0.0], ["Ta", 0.3333, 0.6667, 0.0], ["Ta", 0.6667, 0.3333, 0.0], ["S", 0.0, 0.6844, -1.506], ["S", 0.3156, 0.3156, -1.506], ["S", 0.6844, 0.0, -1.506], ["S", 0.0, 0.6844, 1.506], ["S", 0.3156, 0.3156, 1.506], ["S", 0.6844, 0.0, 1.506]], "relaxed_in": "r²SCAN+rVV10"}, "bulk_crystal": {"cell": {"a": 5.59, "b": 9.678, "c": 6.384, "beta": 106.78}, "sites": [["Fe", "2a", 0, 0, 0], ["Ta", "4b", -0.0003, 0.3333, 0.0004], ["S", "2a", 0.6031, 0, 0.7535], ["S", "2a", 0.7646, 0, 0.2456], ["S", "4b", 0.0765, 0.1582, 0.754], ["S", "4b", 0.2392, 0.1582, 0.2468]], "relaxed_in": "r²SCAN+rVV10", "starting_structure": "a calculated one, made by putting other elements into a structure from the Materials Project or the Crystallography Open Database and relaxing it with the learned potential PET-OMat"}}, "values": {"exfoliation_energy_meV_per_Å2": 22.0, "exfoliation_energy_meV_per_atom": 66, "layer_band_gap_eV": 1.49, "layer_gap_is_direct": false, "layer_least_direct_gap_eV": 1.71, "layer_valence_top_at": "Γ", "layer_conduction_bottom_at": "M", "layer_band_gap_hse06_eV": 2.03, "layer_band_gap_with_spin_orbit_eV": 1.38, "layer_ionisation_energy_eV": 6.17, "layer_electron_affinity_eV": 4.69, "layer_magnetic_order": "none", "layer_thickness_between_outermost_nuclei_Å": 3.01, "layer_strain_when_freed_percent": 0.0, "layer_spacing_in_the_crystal_Å": 6.11, "shortest_contact_between_layers_Å": 3.56}, "ground_state": {"method": "r²SCAN+rVV10", "program": "dft", "energy_above_hull_meV_per_atom": 42, "magnetic_order": "none"}, "notes_on_the_results": {"notes": ["Where the edges lie is less sure than the gap, since other valleys may come close.", "In HSE06, by the DFT code, at the same positions and without spin–orbit coupling, the layer's gap is 2.03 eV, indirect by 0.33 eV. If this gap lies between the filled and the empty d levels of Fe, HSE06 may overstate it, since in pyrite it sets such levels over 1 eV farther apart than GW does (Zhang and Jiang, 2021, Front. Chem. 9, 747972). The crystal's gap in HSE06 is 1.88 eV.", "In the DFT code's r²SCAN+rVV10, the layer's gap is 1.38 eV with spin–orbit coupling and 1.49 eV without."]}, "run_times": {"this_property": ["r²SCAN+rVV10 single point, 6 runs (9 atoms): from 8 s to 23 s (both of those: 80 k-points) on 4 vCPUs, summing to 79 s.", "r²SCAN+rVV10 relaxation in a fixed cell, 2 runs (9 atoms, 16 k-points, cell with vacuum): 6 s (4 steps) and 17 s (3 steps) on 4 vCPUs (Intel Xeon).", "r²SCAN+rVV10 single point with band energies, 2 runs (9 atoms, 16 k-points, bands at 38 k-points, cell with vacuum): 9 to 10 s each on 16 vCPUs (AMD EPYC).", "r²SCAN+rVV10 single point with band energies, 6 runs (9 atoms, 16 k-points, cell with vacuum): from 16 s (bands at 14 k-points) to 33 s (bands at 32 k-points) on 4 vCPUs (AMD EPYC), summing to 2.2 min.", "HSE06 single point with band energies, 3 runs (9 atoms): from 30 s (50 k-points, bands at 2 k-points, cell with vacuum) to 34 s (100 k-points, bands at 7 k-points) on 16 vCPUs (AMD EPYC), summing to 94 s.", "r²SCAN+rVV10+SOC single point with band energies, 2 runs (9 atoms, 32 k-points, cell with vacuum): 18 s (bands at 10 k-points) and 23 s (with a search for the band edges over many further k-points) on 16 vCPUs (AMD EPYC).", "Together these used 57 vCPU-minutes."]}}